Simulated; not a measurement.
{"material": "β-Al₀.₂₅Ga₁.₇₅O₃/β-AlGaO₃ on β-Al₁.₂₅Ga₀.₇₅O₃(001)", "family": "junctions of β-Ga₂O₃'s alloys", "design": {"substrate": "beta-Al1.25Ga0.75O3", "face": "001", "first": "beta-Al0.25Ga1.75O3", "second": "beta-AlGaO3"}, "junction": "β-Al₀.₂₅Ga₁.₇₅O₃/β-AlGaO₃ on β-Al₁.₂₅Ga₀.₇₅O₃(001)", "structure": "β-gallia", "substrate": "β-Al₁.₂₅Ga₀.₇₅O₃", "face": "(001)", "method": {"program": "dft", "version": "0.2.0 for most permittivities and relaxations of superlattices", "settings": "PAW at 520 eV. Each layer is relaxed in r²SCAN as a strained bulk crystal. Its band edges are those of a dielectric-dependent hybrid, which is PBE0 with its share of exact exchange set once to the inverse of the layer's electronic permittivity in r²SCAN. r²SCAN adds the shifts from a finer k-mesh and from spin–orbit coupling. The potentials at the atoms of an r²SCAN superlattice line up the two layers, whose middles are held while the interfaces relax, and the barriers are the mean of its two interfaces'."}, "check_against_measurements": {"summary": "The barrier for electrons was compared with 10 measured junctions of β-(Al,Ga)₂O₃ on β-Ga₂O₃ (Bhuiyan et al., 2020, 2021 and 2023; Wakabayashi et al., 2018), each a valence offset from photoemission plus measured gaps, with up to 52% Al, which was rounded to eighths. Its mean error was 0.07 eV in a value and 0.12 eV in a change between two junctions, but nine of the ten come from one laboratory and are uncertain by 0.15 to 0.2 eV, and four are on (100), which isn't offered here since its calculated value depends by up to 0.2 eV on where the alloy's cell is cut. The barrier for holes, on which the type of alignment rests, failed its check, and the face's effect, alloys with In or more Al, other substrates and the gaps are unchecked.", "properties": {"barrier for electrons": {"bar": "met", "least_change_taken_as_resolved": "0.2 eV"}}, "failed": {"barrier for holes": "an error in a change of 0.133 eV, against a bar of 0.06 and 0.125 for predicting no change"}}, "warnings": "An alloy is one small ordered cell, the interfaces are undoped, and the atoms don't vibrate. Whether a layer could be grown, or would relax its strain, separate or take another structure, is untested.", "definitions": "The barrier for electrons is the second layer's conduction edge less the first's, and that for holes is the first's valence edge less the second's. Of the four methods, the last is the result, and the only one that the check against measurements speaks of. The substrate only sets the lattice in the plane. Strain is positive under tension, against a lattice that in an alloy is interpolated linearly between calculated ones.", "barriers_from_the_first_layer_into_the_second_eV": {"r²SCAN": {"electrons": 0.733, "holes": -0.114}, "HSE06": {"electrons": 0.705, "holes": -0.076}, "dielectric-dependent hybrid": {"electrons": 0.807, "holes": 0.109}, "that hybrid with spin–orbit coupling": {"electrons": 0.807, "holes": 0.109}}, "calculated_alignment": "straddling (type I)", "layers": [{"material": "β-Al₀.₂₅Ga₁.₇₅O₃", "is_an_ordered_model_of_an_alloy": true, "strains_along_the_cell_vectors_in_the_plane_percent": [-1.83, -2.15], "principal_strains_in_the_plane_percent": [-2.15, -1.83], "strain_along_the_growth_percent": 1.29, "mean_bonds_A": {"Al–O": 1.924, "Ga–O": 1.977, "Ga–O in tetrahedra": 1.835}, "electronic_permittivity_r2scan": 3.65, "share_of_exact_exchange": 0.274, "orbitals_of_the_edges_r2scan": {"valence": {"O 2p": 0.985, "Ga 3d": 0.007}, "conduction": {"O 2s": 0.319, "O 2p": 0.028, "Al 3s": 0.037, "Ga 4s": 0.596, "Ga 4p": 0.02}}, "gap_eV": {"r²SCAN": 3.379, "HSE06": 4.52, "dielectric-dependent hybrid": 5.493, "that hybrid with spin–orbit coupling": 5.494}, "structure_before_relaxing_A": {"symbols": ["O", "O", "O", "O", "O", "O", "O", "O", "O", "O", "O", "O", "Al", "Ga", "Ga", "Ga", "Ga", "Ga", "Ga", "Ga"], "cell": [[11.975, 0.0, 0.0], [0.0, 2.958, 0.0], [-1.400623, 0.0, 5.685177]], "positions": [[1.821807, 0.0, 0.625369], [7.809307, 1.479, 0.625369], [5.57964, 0.0, 1.46109], [11.56714, 1.479, 1.46109], [9.291253, 0.0, 2.484422], [3.303753, 1.479, 2.484422], [1.283124, 0.0, 3.200755], [7.270624, 1.479, 3.200755], [4.994737, 0.0, 4.224086], [-0.992763, 1.479, 4.224086], [8.752571, 0.0, 5.059808], [2.765071, 1.479, 5.059808], [7.463705, 0.0, 1.785146], [1.476205, 1.479, 1.785146], [3.110673, 0.0, 3.900031], [9.098173, 1.479, 3.900031], [10.610122, 0.0, 1.165461], [4.622622, 1.479, 1.165461], [-0.035745, 0.0, 4.519716], [5.951755, 1.479, 4.519716]]}, "structure_after_relaxing_A": {"symbols": ["O", "O", "O", "O", "O", "O", "O", "O", "O", "O", "O", "O", "Al", "Ga", "Ga", "Ga", "Ga", "Ga", "Ga", "Ga"], "cell": [[11.975, 0.0, 0.0], [0.0, 2.958, 0.0], [-1.386827, 0.0, 5.689284]], "positions": [[1.863444, 0.0, 0.629635], [7.820184, 1.479, 0.693454], [5.641169, 0.0, 1.44975], [11.549859, 1.479, 1.423872], [9.25295, 0.0, 2.465221], [3.340559, 1.479, 2.50026], [1.286133, 0.0, 3.191131], [7.251416, 1.479, 3.143126], [5.039368, 0.0, 4.272608], [-0.998859, 1.479, 4.242609], [8.669981, 0.0, 5.03631], [2.748751, 1.479, 5.071397], [7.442525, 0.0, 1.812293], [1.460413, 1.479, 1.801434], [3.16997, 0.0, 3.897756], [9.108569, 1.479, 3.858769], [10.5314, 0.0, 1.117574], [4.62007, 1.479, 1.150041], [0.024389, 0.0, 4.549857], [6.059441, 1.479, 4.585747]]}}, {"material": "β-AlGaO₃", "is_an_ordered_model_of_an_alloy": true, "strains_along_the_cell_vectors_in_the_plane_percent": [-0.47, -0.54], "principal_strains_in_the_plane_percent": [-0.54, -0.47], "strain_along_the_growth_percent": 0.1, "mean_bonds_A": {"Al–O": 1.926, "Ga–O in tetrahedra": 1.839}, "electronic_permittivity_r2scan": 3.34, "share_of_exact_exchange": 0.299, "orbitals_of_the_edges_r2scan": {"valence": {"O 2p": 0.982, "Ga 4p": 0.007}, "conduction": {"O 2s": 0.31, "O 2p": 0.059, "Al 3s": 0.194, "Ga 4s": 0.426, "Ga 4p": 0.009}}, "gap_eV": {"r²SCAN": 3.998, "HSE06": 5.149, "dielectric-dependent hybrid": 6.409, "that hybrid with spin–orbit coupling": 6.41}, "structure_before_relaxing_A": {"symbols": ["O", "O", "O", "O", "O", "O", "O", "O", "O", "O", "O", "O", "Al", "Al", "Al", "Al", "Ga", "Ga", "Ga", "Ga"], "cell": [[11.975, 0.0, 0.0], [0.0, 2.958, 0.0], [-1.379628, 0.0, 5.562742]], "positions": [[1.824116, 0.0, 0.611902], [7.811616, 1.479, 0.611902], [5.585036, 0.0, 1.429625], [11.572536, 1.479, 1.429625], [9.300428, 0.0, 2.430918], [3.312928, 1.479, 2.430918], [1.294945, 0.0, 3.131823], [7.282445, 1.479, 3.131823], [5.010337, 0.0, 4.133117], [-0.977163, 1.479, 4.133117], [8.771256, 0.0, 4.95084], [2.783756, 1.479, 4.95084], [7.470297, 0.0, 1.746701], [1.482797, 1.479, 1.746701], [3.125075, 0.0, 3.816041], [9.112575, 1.479, 3.816041], [10.614426, 0.0, 1.140362], [4.626926, 1.479, 1.140362], [-0.019054, 0.0, 4.42238], [5.968446, 1.479, 4.42238]]}, "structure_after_relaxing_A": {"symbols": ["O", "O", "O", "O", "O", "O", "O", "O", "O", "O", "O", "O", "Al", "Al", "Al", "Al", "Ga", "Ga", "Ga", "Ga"], "cell": [[11.975, 0.0, 0.0], [0.0, 2.958, 0.0], [-1.411273, 0.0, 5.551564]], "positions": [[1.812651, -0.0, 0.653292], [7.800151, 1.479, 0.653292], [5.634021, -0.0, 1.436969], [11.621521, 1.479, 1.436969], [9.260085, -0.0, 2.437748], [3.272585, 1.479, 2.437748], [1.303642, -0.0, 3.113816], [7.291142, 1.479, 3.113816], [4.929706, -0.0, 4.114595], [-1.057794, 1.479, 4.114595], [8.751076, -0.0, 4.898272], [2.763576, 1.479, 4.898272], [7.455206, -0.0, 1.768214], [1.467706, 1.479, 1.768214], [3.108521, -0.0, 3.78335], [9.096021, 1.479, 3.78335], [10.589857, -0.0, 1.125178], [4.602357, 1.479, 1.125178], [-0.02613, -0.0, 4.426386], [5.96137, 1.479, 4.426386]]}}], "superlattice": {"thicknesses_A": {"β-Al₀.₂₅Ga₁.₇₅O₃": 14.2, "β-AlGaO₃": 13.9}, "atoms_held": [1, 4, 7, 10, 13, 16, 19, 21, 23, 25, 26, 28, 31, 34, 37, 39, 41, 44, 46, 48, 51, 53, 54, 56, 58, 60, 63, 66, 69, 72, 75, 78, 80, 82, 85, 88, 91, 93, 95, 98], "structure_before_relaxing_A": {"symbols": ["O", "O", "O", "O", "O", "O", "O", "O", "O", "O", "O", "O", "O", "O", "O", "O", "O", "O", "O", "O", "O", "O", "O", "O", "O", "O", "O", "O", "O", "O", "Al", "Al", "Al", "Ga", "Ga", "Ga", "Ga", "Ga", "Ga", "Ga", "Ga", "Ga", "Ga", "Ga", "Ga", "Ga", "Ga", "Ga", "Ga", "Ga", "O", "O", "O", "O", "O", "O", "O", "O", "O", "O", "O", "O", "O", "O", "O", "O", "O", "O", "O", "O", "O", "O", "O", "O", "O", "O", "O", "O", "O", "O", "Al", "Al", "Al", "Al", "Al", "Al", "Al", "Al", "Al", "Al", "Ga", "Ga", "Ga", "Ga", "Ga", "Ga", "Ga", "Ga", "Ga", "Ga"], "cell": [[11.975, 0.0, 0.0], [0.0, 2.958, 0.0], [4.97975, 0.0, 28.10212]], "positions": [[1.863444, 0.0, 0.629635], [12.451617, 0.0, 6.318919], [11.06479, 0.0, 12.008203], [7.820184, 1.479, 0.693454], [6.433357, 1.479, 6.382738], [5.04653, 1.479, 12.072022], [5.641169, 0.0, 1.44975], [4.254342, 0.0, 7.139034], [2.867515, 0.0, 12.828318], [11.549859, 1.479, 1.423872], [10.163032, 1.479, 7.113156], [8.776205, 1.479, 12.80244], [9.25295, 0.0, 2.465221], [7.866123, 0.0, 8.154505], [6.479296, 0.0, 13.843789], [3.340559, 1.479, 2.50026], [1.953732, 1.479, 8.189544], [12.541905, 1.479, 13.878828], [1.286133, 0.0, 3.191131], [11.874306, 0.0, 8.880415], [7.251416, 1.479, 3.143126], [5.864589, 1.479, 8.83241], [5.039368, 0.0, 4.272608], [3.652541, 0.0, 9.961892], [10.976141, 1.479, 4.242609], [9.589314, 1.479, 9.931893], [8.669981, 0.0, 5.03631], [7.283154, 0.0, 10.725594], [2.748751, 1.479, 5.071397], [13.336924, 1.479, 10.760681], [7.442525, 0.0, 1.812293], [6.055698, 0.0, 7.501577], [4.668871, 0.0, 13.190861], [1.460413, 1.479, 1.801434], [12.048586, 1.479, 7.490718], [10.661759, 1.479, 13.180002], [3.16997, 0.0, 3.897756], [1.783143, 0.0, 9.58704], [9.108569, 1.479, 3.858769], [7.721742, 1.479, 9.548053], [10.5314, 0.0, 1.117574], [9.144573, 0.0, 6.806858], [7.757746, 0.0, 12.496142], [4.62007, 1.479, 1.150041], [3.233243, 1.479, 6.839325], [13.821416, 1.479, 12.528609], [11.999389, 0.0, 4.549857], [10.612562, 0.0, 10.239141], [6.059441, 1.479, 4.585747], [4.672614, 1.479, 10.275031], [9.614947, 0.0, 17.652284], [8.203674, 0.0, 23.203848], [3.627447, 1.479, 17.652284], [14.191174, 1.479, 23.203848], [13.436317, 0.0, 18.435961], [12.025044, 0.0, 23.987525], [7.448817, 1.479, 18.435961], [6.037544, 1.479, 23.987525], [5.087381, 0.0, 19.43674], [15.651108, 0.0, 24.988304], [11.074881, 1.479, 19.43674], [9.663608, 1.479, 24.988304], [10.517211, 0.0, 14.561244], [9.105938, 0.0, 20.112808], [7.694665, 0.0, 25.664372], [4.529711, 1.479, 14.561244], [15.093438, 1.479, 20.112808], [13.682165, 1.479, 25.664372], [14.143275, 0.0, 15.562023], [12.732002, 0.0, 21.113587], [11.320729, 0.0, 26.665151], [8.155775, 1.479, 15.562023], [6.744502, 1.479, 21.113587], [5.333229, 1.479, 26.665151], [5.989645, 0.0, 16.3457], [4.578372, 0.0, 21.897264], [15.142099, 0.0, 27.448828], [11.977145, 1.479, 16.3457], [10.565872, 1.479, 21.897264], [9.154599, 1.479, 27.448828], [15.257502, 0.0, 18.767206], [13.846229, 0.0, 24.31877], [9.270002, 1.479, 18.767206], [7.858729, 1.479, 24.31877], [12.32209, 0.0, 15.230778], [10.910817, 0.0, 20.782342], [9.499544, 0.0, 26.333906], [6.33459, 1.479, 15.230778], [4.923317, 1.479, 20.782342], [15.487044, 1.479, 26.333906], [6.417153, 0.0, 18.12417], [5.00588, 0.0, 23.675734], [12.404653, 1.479, 18.12417], [10.99338, 1.479, 23.675734], [9.187439, 0.0, 15.873814], [7.776166, 0.0, 21.425378], [6.364893, 0.0, 26.976942], [3.199939, 1.479, 15.873814], [13.763666, 1.479, 21.425378], [12.352393, 1.479, 26.976942]]}, "structure_after_relaxing_A": {"symbols": ["O", "O", "O", "O", "O", "O", "O", "O", "O", "O", "O", "O", "O", "O", "O", "O", "O", "O", "O", "O", "O", "O", "O", "O", "O", "O", "O", "O", "O", "O", "Al", "Al", "Al", "Ga", "Ga", "Ga", "Ga", "Ga", "Ga", "Ga", "Ga", "Ga", "Ga", "Ga", "Ga", "Ga", "Ga", "Ga", "Ga", "Ga", "O", "O", "O", "O", "O", "O", "O", "O", "O", "O", "O", "O", "O", "O", "O", "O", "O", "O", "O", "O", "O", "O", "O", "O", "O", "O", "O", "O", "O", "O", "Al", "Al", "Al", "Al", "Al", "Al", "Al", "Al", "Al", "Al", "Ga", "Ga", "Ga", "Ga", "Ga", "Ga", "Ga", "Ga", "Ga", "Ga"], "cell": [[11.975, 0.0, 0.0], [0.0, 2.958, 0.0], [4.97975, 0.0, 28.10212]], "positions": [[1.863214, -0.0, 0.625061], [12.451617, 0.0, 6.318919], [11.06621, 0.0, 12.00605], [7.802584, 1.479, 0.684861], [6.433357, 1.479, 6.382738], [5.056588, 1.479, 12.073321], [5.634227, -0.0, 1.4553], [4.254342, 0.0, 7.139034], [2.87707, 0.0, 12.83332], [11.552527, 1.479, 1.451702], [10.163032, 1.479, 7.113156], [8.775988, 1.479, 12.793643], [9.24869, 0.0, 2.457405], [7.866123, 0.0, 8.154505], [6.479811, 0.0, 13.872361], [3.340313, 1.479, 2.495115], [1.953732, 1.479, 8.189544], [12.534163, 1.479, 13.892838], [1.289724, 0.0, 3.194981], [11.874306, 0.0, 8.880415], [7.250983, 1.479, 3.142903], [5.864589, 1.479, 8.83241], [5.038817, -0.0, 4.2755], [3.652541, 0.0, 9.961892], [10.973666, 1.479, 4.248698], [9.589314, 1.479, 9.931893], [8.669981, 0.0, 5.03631], [7.281804, 0.0, 10.72917], [2.748751, 1.479, 5.071397], [13.341191, 1.479, 10.766501], [7.435714, 0.0, 1.812809], [6.055698, 0.0, 7.501577], [4.685338, 0.0, 13.19042], [1.461996, 1.479, 1.802907], [12.048586, 1.479, 7.490718], [10.66002, 1.479, 13.17276], [3.170598, -0.0, 3.896159], [1.783143, 0.0, 9.58704], [9.108421, 1.479, 3.855949], [7.721742, 1.479, 9.548053], [10.541155, 0.0, 1.119072], [9.144573, 0.0, 6.806858], [7.746273, 0.0, 12.50499], [4.614977, 1.479, 1.137666], [3.233243, 1.479, 6.839325], [13.817402, 1.479, 12.537756], [11.999389, 0.0, 4.549857], [10.61102, 0.0, 10.23649], [6.059441, 1.479, 4.585747], [4.673252, 1.479, 10.274135], [9.60846, -0.0, 17.649067], [8.203674, 0.0, 23.203848], [3.631836, 1.479, 17.651969], [14.191174, 1.479, 23.203848], [13.436317, 0.0, 18.435961], [12.023381, 0.0, 23.984607], [7.448817, 1.479, 18.435961], [6.037915, 1.479, 23.993742], [5.087381, 0.0, 19.43674], [15.649989, -0.0, 24.987246], [11.074881, 1.479, 19.43674], [9.667378, 1.479, 24.992701], [10.515806, 0.0, 14.5796], [9.105938, 0.0, 20.112808], [7.698164, -0.0, 25.665227], [4.519747, 1.479, 14.539219], [15.093438, 1.479, 20.112808], [13.676062, 1.479, 25.663822], [14.157794, 0.0, 15.560004], [12.732002, 0.0, 21.113587], [11.332983, -0.0, 26.676946], [8.148837, 1.479, 15.537757], [6.744502, 1.479, 21.113587], [5.321936, 1.479, 26.675433], [5.986796, 0.0, 16.335943], [4.578372, 0.0, 21.897264], [15.11972, -0.0, 27.439149], [11.988499, 1.479, 16.342623], [10.565872, 1.479, 21.897264], [9.170218, 1.479, 27.457162], [15.257502, 0.0, 18.767206], [13.840838, -0.0, 24.320337], [9.270002, 1.479, 18.767206], [7.863735, 1.479, 24.321219], [12.338753, 0.0, 15.227014], [10.910817, 0.0, 20.782342], [9.509758, 0.0, 26.345257], [6.325018, 1.479, 15.21278], [4.923317, 1.479, 20.782342], [15.476818, 1.479, 26.328527], [6.414281, -0.0, 18.118697], [5.00588, 0.0, 23.675734], [12.405669, 1.479, 18.122308], [10.99338, 1.479, 23.675734], [9.172004, -0.0, 15.873347], [7.776166, 0.0, 21.425378], [6.35971, -0.0, 26.963553], [3.208376, 1.479, 15.870995], [13.763666, 1.479, 21.425378], [12.36271, 1.479, 27.002671]]}}, "run_times": ["r²SCAN relaxation of a strained layer in the DFT code, 2 runs (20 atoms): 14 to 34 s each on 16 vCPUs (AMD EPYC).", "r²SCAN bands and permittivity of a strained layer in the DFT code, 2 runs (20 atoms): 155 to 157 s each on 16 vCPUs (AMD EPYC, Intel Xeon).", "r²SCAN, HSE06, dielectric-dependent hybrid and spin–orbit levels of a strained layer in the DFT code, 2 runs (20 atoms): 48 to 85 s each on 16 vCPUs (AMD EPYC).", "r²SCAN relaxation of the superlattice (100 atoms): 91 s on 16 vCPUs (AMD EPYC)."]}